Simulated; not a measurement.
{"formula": "In2Se3", "space_group": "P-3m1", "property": "pair of antisites", "of": {"defect": "In and Se on each other's sites", "charge": 0}, "method": {"name": "r²SCAN+rVV10 supercell, relaxed in a fixed cell", "program": "dft", "known_error": "It wasn't checked against measurement; in seven tests a larger cell changed it by up to 0.34 eV, and may change it by more where the two atoms aren't neighbours or leave their sites."}, "notes": ["Only the neutral defect was calculated, though in a crystal with a gap a charged one may cost less.", "An element's sites are numbered in the order in which the structure lists them.", "The remaining notes are on the crystal's structure and ground state.", "A real form can lie above another if it is made at high pressure or temperature. DFT can also misrank two forms, as r²SCAN puts rutile above anatase, and hcp Co above bcc."], "caution": "The crystal's structure or ground state is in some doubt; see the notes after the results.", "values": {"energy_to_exchange_two_nearby_atoms_eV": null}, "structure": {"cell": {"a": 3.955, "c": 9.548}, "sites": [["In", "2d", "1/3", "2/3", 0.1947], ["Se", "1a", 0, 0, 0], ["Se", "2d", "1/3", "2/3", 0.6661]], "relaxed_in": "r²SCAN+rVV10", "starting_structure": "a calculated one from the Materials Project"}, "ground_state": {"method": "r²SCAN+rVV10", "program": "dft", "energy_above_hull_meV_per_atom": 20, "magnetic_order": "none"}, "notes_on_the_results": {"notes": ["Its energy isn't settled. The crystal itself has a lower form, into which the defect lets it relax. With both atoms back on their own sites, the supercell of 60 atoms relaxes to 10 meV per atom under the crystal, or 0.61 eV in all. There Se has moved furthest, by 0.45 Å, and to within 0.1 Å the space group is P1. The electrons or holes that it frees crowd the bands of so small a supercell, which can make its energy far too high. In a supercell of 60 atoms that repeats every 12.4 Å, the calculation gave 1.44 eV for the exchange of In–Se2 (2.64 Å). That is after 1.00 eV was taken off, by an estimate, for electrons or holes that crowd the bands. The swap is set against the supercell relaxed without it, which lies 0.61 eV under the undistorted crystal. A lone swap's energy in this crystal may be very different, so nothing here counts as a value. A learned potential (PET-OMat) finds the crystal itself ready to distort, as DFT does, so DFT started from the undistorted crystal. Other minima weren't looked for, and one may be lower.", "The remaining notes are on the crystal's structure and ground state.", "The crystal lies 20 meV per atom above another structure of this formula, one built by analogy with a form of In₂S₃, in space group I4_1/amd.", "In r²SCAN+rVV10, a gap as narrow as this crystal's is often half the real one, or less."]}, "run_times": {"this_property": ["The learned potential PET-OMat, relaxations of a supercell with an antisite pair (60 atoms, 2 defect positions): 19 s on 16 vCPUs (Intel Xeon).", "r²SCAN+rVV10 relaxation in a fixed cell, 3 runs (60 atoms, 9 k-points): from 12 min (5 steps) to 95 min (36 steps) on 16 vCPUs, summing to 2.4 h.", "r²SCAN+rVV10 single point, 6 runs (60 atoms): from 3.0 min to 8.7 min (both of those: 9 k-points, spin-polarised) on 16 vCPUs (AMD EPYC), summing to 30 min.", "r²SCAN+rVV10 single point, 2 runs (5 atoms): 5 s (108 k-points) and 8 s (324 k-points) on 4 vCPUs (AMD EPYC).", "Together these used 47 vCPU-hours.", "Its runs, timed or not, include those on the perfect crystal."]}}